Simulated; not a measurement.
{"formula": "Pt2Ge", "space_group": "P-62m", "property": "Seebeck coefficient against doping and temperature", "of": {"carriers": "holes"}, "method": {"name": "Boltzmann equation at a constant relaxation time, on HSE06's bands with spin–orbit coupling, as our own script fitted them to its levels and r²SCAN's", "program": "The DFT code and BoltzTraP2 26.3.1", "known_error": "In our tests on five undoped semimetals at 300 K, it had the wrong sign in two, and missed the measured coefficients by 8 to 79 μV/K, while it gave another, Fe₂VAl, a false gap of about 1 eV. In later tests with the DFT code on ScAs and WSi₂, whose bands overlap by over 1 eV, it had the right signs, and missed their small coefficients by up to 7 μV/K. Our only test on a doped crystal whose bands overlap by over 0.1 eV in r²SCAN was Cu₃SbSe₄, which is really a semiconductor, and there it missed measured coefficients by up to 370 μV/K."}, "notes": ["Each mass is that of one parabolic band with as many holes and the same conductivity or Seebeck coefficient. Those are of the holes alone, and count the undoped crystal's own among them.", "The values without an axis are for grains of all orientations side by side.", "While one sign of carrier conducts, the coefficient depends on how the relaxation time changes with energy, and not on its length. The second set of values has scattering in proportion to the density of states, which in doped crystals missed measurements by more, nearly always falling short, and sometimes had the wrong sign. Among undoped semimetals it had the measured sign in CoSi, NbP, NbAs, TaAs and ScAs, but on r²SCAN's bands not in Fe₂VAl.", "Doping only moves the Fermi level in the static crystal's bands, which is crude at 10²¹ per cm³. Phonon drag and polarons are left out, and whether the crystal can be so doped or so heated isn't calculated.", "The remaining notes are on the crystal's structure and ground state.", "A real form can lie above another if it is made at high pressure or temperature. DFT can also misrank two forms, as r²SCAN puts rutile above anatase, and hcp Co above bcc."], "caution": "Some of these results are doubtful; see the notes after them.", "values": {"net_doping_per_cm3": [1e+18, 1e+19, 1e+20, 1e+21], "seebeck_coefficient_microvolt_per_K": {"300 K": [2, 2, 2, 2], "600 K": [5, 5, 5, 5], "900 K": [8, 8, 8, 7]}, "seebeck_coefficient_with_scattering_by_density_of_states_microvolt_per_K": {"300 K": [-3, -3, -3, -6], "600 K": [-6, -6, -6, -11], "900 K": [-8, -8, -9, -14]}, "seebeck_coefficient_by_axis_microvolt_per_K": {"a": {"300 K": [1, 1, 1, 2], "600 K": [3, 3, 3, 4], "900 K": [4, 4, 4, 6]}, "c": {"300 K": [3, 3, 3, 2], "600 K": [7, 7, 7, 5], "900 K": [12, 12, 12, 9]}}, "conductivity_over_relaxation_time_1e18_per_ohm_m_s": {"300 K": [380, 380, 380, 390], "600 K": [370, 370, 380, 390], "900 K": [370, 370, 370, 380]}, "conductivity_over_relaxation_time_by_axis_1e18_per_ohm_m_s": {"a": {"300 K": [280, 280, 280, 280], "600 K": [280, 280, 280, 280], "900 K": [280, 280, 280, 280]}, "c": {"300 K": [570, 580, 580, 600], "600 K": [570, 570, 570, 590], "900 K": [560, 560, 570, 590]}}, "undoped_seebeck_coefficient_microvolt_per_K": {"300 K": 2, "600 K": 5, "900 K": 8}, "undoped_seebeck_coefficient_with_scattering_by_density_of_states_microvolt_per_K": {"300 K": -3, "600 K": -6, "900 K": -8}, "undoped_seebeck_coefficient_by_axis_microvolt_per_K": {"a": {"300 K": 1, "600 K": 3, "900 K": 4}, "c": {"300 K": 3, "600 K": 7, "900 K": 12}}, "undoped_conductivity_over_relaxation_time_1e18_per_ohm_m_s": {"300 K": 380, "600 K": 370, "900 K": 370}, "undoped_conductivity_over_relaxation_time_by_axis_1e18_per_ohm_m_s": {"a": {"300 K": 280, "600 K": 280, "900 K": 280}, "c": {"300 K": 570, "600 K": 570, "900 K": 560}}, "undoped_carriers_of_each_sign_per_cm3": {"300 K": 2.1e+21, "600 K": 2.1e+21, "900 K": 2.2e+21}, "fermi_level_below_the_valence_band_top_eV": {"300 K": [0.58, 0.58, 0.59, 0.67], "600 K": [0.57, 0.57, 0.58, 0.67], "900 K": [0.57, 0.57, 0.58, 0.66]}, "conductivity_mass_in_electron_masses": {"300 K": [0.27, 0.27, 0.27, 0.31], "600 K": [0.28, 0.28, 0.28, 0.31], "900 K": [0.29, 0.29, 0.29, 0.32]}, "seebeck_mass_in_electron_masses": {"300 K": [0.68, 0.68, 0.67, 0.65], "600 K": [0.7, 0.7, 0.7, 0.69], "900 K": [0.74, 0.74, 0.74, 0.72]}, "highest_power_factor_over_relaxation_time_1e10_W_per_m_K2_s": {"300 K": 0.21, "600 K": 0.96, "900 K": 2.3}, "doping_at_that_power_factor_per_cm3": {"300 K": 1e+17, "600 K": 1e+17, "900 K": 1e+17}, "seebeck_coefficient_at_that_power_factor_microvolt_per_K": {"300 K": 2, "600 K": 5, "900 K": 8}, "overlap_of_these_bands_eV": 1.81}, "structure": {"cell": {"a": 6.724, "c": 3.558}, "sites": [["Pt", "3f", 0.3782, 0, 0], ["Pt", "3g", 0.7171, 0, 0.5], ["Ge", "1a", 0, 0, 0], ["Ge", "2d", "1/3", "2/3", 0.5]], "relaxed_in": "r²SCAN", "starting_structure": "a calculated one from the Materials Project"}, "ground_state": {"method": "r²SCAN", "program": "dft", "energy_above_hull_meV_per_atom": 69, "magnetic_order": "none"}, "notes_on_the_results": {"notes": ["The bands are r²SCAN's, corrected by a fit to HSE06's own levels at 51 k-points. Near the edges the fit misses a point that is left out of it by about 8 meV, on average.", "The bands have an overlap of 1.81 eV, against an overlap of 1.46 eV in r²SCAN with spin–orbit coupling. A narrow gap or an overlap can change much with the method, and these results with it. HSE06 was made self-consistent on a thin k-mesh, which can widen a narrow gap by about 0.05 eV.", "Within 0.3 eV of their top, the valence bands have maxima at a point near k = (0.43, 0, 0.19) (12 valleys, with one spin). Here k is in the reciprocal axes of the conventional cell. Valleys with a barrier of under 15 meV between them count as one. Where the coupling parts the spins, a valley that is named for a point may lie beside it.", "BoltzTraP2 interpolated the bands from 746 k-points that symmetry leaves distinct, and misses further points in and around the overlap by about 7 meV.", "If the real crystal has a gap, even HSE06 may leave it too narrow or closed, since the structure was relaxed without one, which can move the bonds that set it.", "The undoped crystal's own electrons and holes change the coefficient by 10 μV/K or more up to 10²¹ per cm³ at 300 K, up to 10²¹ at 600 K and up to 10²¹ at 900 K, and the second set's often at heavier doping and lower temperature too. Those values hang on the overlap, and on giving electrons and holes the same relaxation time.", "The undoped values hang on the overlap, and the coefficient above all on the assumption that electrons and holes have the same relaxation time. At 300, 600 and 900 K the two sets disagree even in its sign, so the bands alone don't settle it.", "The highest power factor is sought among the dopings of 10¹⁷ to 10²¹ per cm³ that give the coefficient the carriers' own sign, and leave the Fermi level within 0.5 eV of the overlap. At 300, 600 and 900 K it is still rising at one of those limits. At 300, 600 and 900 K its coefficient is under 100 μV/K in size, so the carriers' own conduction of heat would leave a poor thermoelectric.", "The remaining notes are on the crystal's structure and ground state.", "The crystal lies 69 meV per atom above another structure of this formula, one built by analogy with a form of Pt₂Si, in space group I4/mmm."]}, "run_times": {"this_property": ["r²SCAN+SOC single point with band energies, 14 runs (9 atoms, 432 k-points): from 20 s (bands at 9 k-points) to 46 s (bands at 70 k-points) on 16 vCPUs (AMD EPYC), summing to 8.8 min.", "Gaussian-process model of a hybrid's correction to the bands, 4 runs: 2 to 3 s each on 4 vCPUs (AMD EPYC), summing to 9 s.", "HSE06+SOC single point with band energies, 4 runs (9 atoms, 45 k-points, light settings): from 5.2 min (bands at 9 k-points) to 6.5 min (bands at 12 k-points) on 16 vCPUs (AMD EPYC), summing to 24 min.", "BoltzTraP2, band interpolation and Boltzmann transport (9 atoms, 28 bands, 746 irreducible k-points): 49 s on 4 vCPUs (AMD EPYC).", "BoltzTraP2, band interpolation and search for valleys (9 atoms, 28 bands, 746 irreducible k-points): 32 s on 4 vCPUs (AMD EPYC).", "Together these used 8.7 vCPU-hours."]}}